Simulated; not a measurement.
{"formula": "KZnScS3", "space_group": "Cmcm", "property": "orbital make-up of the electronic states", "method": {"name": "r²SCAN, with Löwdin's projections of the states", "program": "our DFT code", "known_error": "In our tests on 61 crystals, our DFT code and VASP agreed within 0.05 eV on a centre and 1 point on a share nine times in ten, but another choice of orbitals often changes a share by 10 to 60% of itself, and typically moves a centre by 0.1 eV, or by 0.3 for an early metal's d and 0.7 for a metal's p."}, "notes": ["Our DFT code projects the states on free atoms' orbitals, made orthogonal by Löwdin's method, and our own script averages over energy, so counts and shares are approximate.", "A shell's centre is the mean energy of the middle 80% of its filled states, over all its element's atoms, and its marks are the means around their 10% and 90% points. Its count includes its share of the bonds, so a formally empty shell has one too.", "In our tests against measurement (in arXiv:1505.05245 and arXiv:2007.11150), r²SCAN put the d states of Zn and Cd 1.6 to 3.2 eV too high.", "Energies are from the valence-band top, and states are counted down to −17 eV. A shell may have gaps between its marks, so its centre is a mean and needn't be a level. Weight in a distant band can pull a mark far out, and the centre too.", "The shares of the highest filled and the lowest empty state are means over any states that are degenerate with them. Those within 0.3 eV can differ, since a flatter band nearby can outweigh that state.", "The rest of the states lies in shells that aren't named, such as most elements' outer s, or in no orbital, as between the atoms. Most metals' empty p shells aren't projected on, so their neighbours' counts and shares take in part of that weight.", "The d shell of Sc is wide enough to take in part of the neighbours' states, so its weight in the filled states can be too high.", "The remaining notes are on the crystal's structure and ground state.", "The gap in r²SCAN is typically 20 to 30% too narrow, by our tests."], "structure": {"cell": {"a": 3.814, "b": 14.147, "c": 10.071}, "sites": [["K", "4c", 0, 0.2557, 0.25], ["Zn", "4c", 0, 0.5367, 0.25], ["Sc", "4a", 0, 0, 0], ["S", "4c", 0, 0.9384, 0.25], ["S", "8f", 0, 0.3807, 0.5552]], "relaxed_in": "r²SCAN", "starting_structure": "a calculated one from the Alexandria database"}, "values": {"filled_shells": {"K 3p": {"electrons_per_atom": 6.0, "centre_eV": -13.16, "lower_mark_eV": -13.4, "upper_mark_eV": -12.8}, "Zn 3d": {"electrons_per_atom": 10.0, "centre_eV": -6.3, "lower_mark_eV": -6.5, "upper_mark_eV": -5.7}, "Sc 3d": {"electrons_per_atom": 1.6, "centre_eV": null, "lower_mark_eV": null, "upper_mark_eV": -1.1}, "S 3p": {"electrons_per_atom": 5.0, "centre_eV": -1.99, "lower_mark_eV": -4.2, "upper_mark_eV": -0.6}}, "shares_within_0.3_eV_of_the_valence_band_top_percent": {"S 3p": 94, "Zn 3d": 3, "Sc 3d": 2, "the rest": 2}, "shares_within_0.3_eV_of_the_conduction_band_bottom_percent": {"Sc 3d": 86, "S 3p": 6, "the rest": 7}, "shares_of_the_highest_filled_state_percent": {"S 3p": 96, "Zn 3d": 3, "the rest": 1}, "shares_of_the_lowest_empty_state_percent": {"Sc 3d": 81, "S 3p": 5, "the rest": 13}}, "ground_state": {"method": "r²SCAN", "program": "our DFT code", "energy_above_hull_meV_per_atom": 20, "magnetic_order": "none"}, "notes_on_the_results": {"notes": ["Part of Sc 3d lies far down, among the s bands, which pull its lower mark down to −9.2 eV, and can pull its centre too, which comes out at −2.63 eV, so neither is given as a value.", "The highest energy at which K 3p holds most of the states is −12.96 eV, with no empty range between that and the next filled states."]}, "run_times": {"this_property": ["Our DFT code, r²SCAN single point with density of states (12 atoms, 147 k-points, 1,350-point k-mesh for the density of states): 41 s on 16 vCPUs (Intel Xeon)."]}}